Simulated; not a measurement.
{"formula": "Co2FeO4", "space_group": "P4_122", "property": "orbital make-up of the electronic states", "method": {"name": "r²SCAN+U (U = 2.3 eV on Co and 2.5 eV on Fe), with Löwdin's projections of the states", "program": "our DFT code", "known_error": "In our tests on eleven compounds of Cr to Ni, VASP's U, which acts on other orbitals than our DFT code's, gave the d states 1 to 9 points more of the valence edge, in one made the lowest empty state another band's, and moved the d states' centre up by up to 0.4 eV and the anion's p down by up to 0.6 in the five where those were compared, while another choice of orbitals often changes a share by 10 to 60% of itself."}, "notes": ["Our DFT code projects the states on free atoms' orbitals, made orthogonal by Löwdin's method, and our own script averages over energy, so counts and shares are approximate.", "A shell's centre is the mean energy of the middle 80% of its filled states, over all its element's atoms, and its marks are the means around their 10% and 90% points. Its count includes its share of the bonds, so a formally empty shell has one too.", "What a shell has below the lowest energy that is counted, as in the 2s bands of N, O and F, is left out, so its count can be short.", "Energies are from the valence-band top, and states are counted down to −12 eV. A shell may have gaps between its marks, so its centre is a mean and needn't be a level. Weight in a distant band can pull a mark far out, and the centre too.", "The U lowers the filled states of the shell that it acts on and raises the empty ones, so these figures depend on its size.", "The shares of the highest filled and the lowest empty state are means over any states that are degenerate with them. Those within 0.3 eV can differ, since a flatter band nearby can outweigh that state.", "The rest of the states lies in shells that aren't named, such as most elements' outer s, or in no orbital, as between the atoms. Most metals' empty p shells aren't projected on, so their neighbours' counts and shares take in part of that weight.", "The remaining notes are on the crystal's structure and ground state.", "In our tests on oxides, the gap in r²SCAN with a U missed measured ones by 0.5 eV on average, and was about as often too wide as too narrow.", "r²SCAN+U can choose the wrong magnetic order, or give one to a crystal that really has none."], "caution": "The crystal's structure or ground state is in some doubt; see the notes after the results.", "structure": {"cell": {"a": 5.852, "c": 8.244}, "sites": [["Co", "4a", 0, 0.2435, 0], ["Co", "4c", 0.2477, 0.2477, 0.375], ["Fe", "4b", 0.5, 0.2423, 0], ["O", "8d", 0.0198, 0.2392, 0.7671], ["O", "8d", 0.2405, 0.4717, 0.9946]], "relaxed_in": "r²SCAN+U (U = 2.3 eV on Co and 2.5 eV on Fe)", "starting_structure": "a calculated one from the Open Quantum Materials Database"}, "values": {"filled_shells": {"Co 3d": {"electrons_per_atom": 7.2, "centre_eV": -2.69, "lower_mark_eV": -5.6, "upper_mark_eV": -0.8}, "Fe 3d": {"electrons_per_atom": 5.6, "centre_eV": -6.18, "lower_mark_eV": -7.6, "upper_mark_eV": -2.3}, "O 2p": {"electrons_per_atom": 5.1, "centre_eV": -3.85, "lower_mark_eV": -6.5, "upper_mark_eV": -1.1}}, "shares_within_0.3_eV_of_the_valence_band_top_percent": {"Co 3d": 47, "O 2p": 44, "Fe 3d": 8, "the rest": 2}, "shares_within_0.3_eV_of_the_conduction_band_bottom_percent": {"Fe 3d": 76, "Co 3d": 15, "O 2p": 7, "the rest": 3}, "shares_of_the_highest_filled_state_percent": {"O 2p": 48, "Co 3d": 41, "Fe 3d": 9, "the rest": 2}, "shares_of_the_lowest_empty_state_percent": {"Fe 3d": 74, "Co 3d": 20, "O 2p": 4, "the rest": 2}, "other_spins_edge_below_the_valence_band_top_eV": 0.55, "other_spins_edge_above_the_conduction_band_bottom_eV": 0.32, "top_and_bottom_have_opposite_spins": true}, "ground_state": {"method": "r²SCAN+U", "program": "our DFT code", "energy_above_hull_meV_per_atom": 18, "magnetic_order": "ferrimagnetic"}, "notes_on_the_results": {"notes": ["The remaining notes are on the crystal's structure and ground state.", "The electrons with a U may settle in several states, and this is the lowest that a search found in this cell.", "In r²SCAN+U, the closest state found with a higher spin on some of its Co lies 478 meV per such Co above the ground state. The balance between spin states depends strongly on the U, so the real crystal may be in another.", "Its low-spin Co has almost no moment, but its two spins fill different mixtures of the d orbitals. This method can give that near a spin crossover, and it may not be real.", "Its competing phases had fewer starts in their searches, so one with Co may have a lower state too, which would raise the energy above the hull."]}, "run_times": {"this_property": ["Our DFT code, r²SCAN+U single point with density of states (28 atoms, 75 k-points, 700-point k-mesh for the density of states, spin-polarised): 5.6 min on 16 vCPUs (Intel Xeon)."]}}